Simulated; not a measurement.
{"property": "formation energy and charge levels of a defect in a 2D semiconductor or insulator", "host": "monolayer WS₂ (2H)", "formula": "WS2", "defect": "vanadium (V) on a site of W beside N on a site of S", "symbol": "V_W–N_S", "series": ["Atoms on a site of W, beside N on a site of S, in monolayer WS₂, with what is put in changing", "Monolayers with V on the site of a cation beside N on the site of an anion, with the host changing"], "method": "Plane-wave PAW DFT in our DFT code, on a free-standing monolayer that repeats only in its plane, with no symmetry and no vibrations. r²SCAN+rVV10 made 75 rough relaxations in a cell of 48 sites at one k-point, from different sites, remade bonds, random moves and net spins, and from the lowest neutral shapes among 120 relaxations in a learned potential. The search had no starts from the learned potential PET-MAD. In 3,051 other cases its starts gave a neutral form over 0.1 eV (4% of a typical gap) below the other first starts' in 1.0%, and such a form of another defect in 2.4%. That test covered only neutral states. r²SCAN+rVV10 relaxed the lowest few at each charge in the main cell of 108 sites at Γ, and HSE06, which has no dispersion here, relaxed the lowest few of those, and each charge's shape at the next. r²SCAN+rVV10 also tried HSE06's lowest. rev-vdW-DF2 relaxed only r²SCAN+rVV10's lowest, or failing that HSE06's. Each of these three functionals has its own lattice, which is held. Forces were brought under 0.025 eV/Å. The charges from −2 to +2 were tried. The screened hybrid is a single point on HSE06's structure. It is r²SCAN with a share of exact exchange that follows the sheet's calculated screening, from 7% at short range to 100% at long range. Spin–orbit coupling is only in the values that name it, which are single points with any moment along the normal. Each listed charge's lowest state in the main cell was tested by our DFT code's search for lower electronic states. A charged cell is corrected to a lone defect by our own form of the dielectric-slab correction (after Komsa and others, Phys. Rev. X 4, 031044), with r²SCAN+rVV10's static polarisabilities and the far atoms' potentials.", "lab_check_and_known_error": "This kind missed its lab check for levels, sites and ionisation energies, and passed it for the type of doping. The levels were measured by tunnelling in Mo and W dichalcogenides on substrates, while these sheets are free, and are themselves uncertain by 0.1 to 0.35 eV. With spin–orbit shifts added, HSE06's one-electron levels missed 21 measured depths by 0.30 eV on average (14% of the gap, against a mark of 10%), mostly by being shallower, and ordered 87% of clearly different pairs rightly. Its charge transition levels missed 12 by 0.29 eV (15%), the screened hybrid's by 0.27 (14%), and both ordered only 55% rightly. HSE06 had the measured type of doping in 24 of 26 cases, and the site, shape or spin in 10 of 14, some of them measured on thicker crystals, and two hosts' ionisation energies missed by 3% on average. Before doubtful measurements were set aside those were 25 of 29, 10 of 15 and, for three hosts, 6%. No formation energy was checked against a measurement. In r²SCAN+rVV10, and mostly in Mo and W dichalcogenides, a cell about twice as large moved formation energies and levels by 0.02 eV on average (under 1% of the mean energy or gap), though a shallow carrier's can move by 0.2. In that functional VASP repeated 49 formation energies to 0.02 eV on average (0.7% of their mean size), and 99 levels to under 0.01 eV (0.3% of the gap). In 59 cases from across this kind, a search with three times the starts found an HSE06 state that was over 0.1 eV lower (4% of a typical gap) at 10 of 195 charges, by up to 0.85 eV, though at none in a Mo or W dichalcogenide.", "definitions": "A defect counts as named while its guests stay near their sites and no other atom leaves its own by most of a bond. Other defects of the same atoms, such as swaps, weren't searched in full. Charge transition levels are thermodynamic, between the lowest shapes and spins found at each charge, and include the weakly screened energy of charging a sheet in vacuum. Of the band gaps, only the screened hybrid's and G₀W₀'s have that energy too, so a level just beyond another method's edge (a negative depth) can be inside a free sheet's gap. The screened hybrid's depths can be a few tenths of an eV too large, as its gap is mostly wider than G₀W₀'s and lacks spin–orbit coupling. A substrate or a dielectric would narrow the gap, and make donors and acceptors shallower. A carrier spreads over the cell if its mean weight on the outer half of the atoms is over 60% of that on all. A charge that is only such a carrier isn't counted, and a method that doesn't hold a charge has no value for its levels. A defect that is positive at mid-gap acts as a donor, and one that is negative as an acceptor, while a neutral one may still be a deep trap. There two charges are given where a level lies within 0.1 eV, and a neutral defect's spread carrier counts as given up. The screening length is 2π times the in-plane polarisability. One-electron levels are Kohn–Sham eigenvalues above that method's valence band, aligned by the far atoms with no charge correction. They're among the ten bands on either side of the last filled one, less those that spread over the cell. Without spin or spin–orbit coupling each holds two electrons. HSE06's solid reservoirs have r²SCAN+rVV10's cells, which are scaled to its own minimum unless they hold layers, chains or molecules. In a limit that is rich in one of the host's elements, the monolayer sets the other's, and no further compound is considered. A method in which the monolayer is unstable against its elements has no such limits. Heights count from the bent sheet, and nearest atoms are in Å from the defect's middle, with z along the normal. Moments are Hirshfeld's. A small v is a vacancy.", "notes": ["HSE06 suits metals poorly, so its formation energies that rest on metallic vanadium are less sure, though the levels don't rest on that. In HSE06, r²SCAN+rVV10 and rev-vdW-DF2 that metal has a cohesion of about 3.5, 4.9 and 5.6 eV an atom.", "At the charge +2, HSE06 didn't hold a further hole at the defect.", "In the screened hybrid the charge +1 is stable over less than 0.15 eV, which is within the method's error."], "host_values": {"lattice_constants_Å": {"HSE06": [3.159], "r²SCAN+rVV10": [3.17], "rev-vdW-DF2": [3.173]}, "bonds_in_HSE06_Å": {"W–S": [2.4]}, "band_gap_eV": {"HSE06": 2.36, "screened hybrid": 2.93, "r²SCAN+rVV10": 1.97, "rev-vdW-DF2": 1.86, "r²SCAN+rVV10 with spin–orbit coupling": 1.71, "G₀W₀ from r²SCAN, on HSE06's structure": 2.7}, "valence_band_from_the_vacuum_eV": {"HSE06": -6.11, "screened hybrid": -6.43, "r²SCAN+rVV10": -5.95, "rev-vdW-DF2": -5.93, "r²SCAN+rVV10 with spin–orbit coupling": -5.72}, "static_screening_length_in_r²SCAN+rVV10_Å": 37.7, "formation_energy_eV_per_formula_unit": {"HSE06": -2.74, "r²SCAN+rVV10": -2.55, "rev-vdW-DF2": -2.49}}, "formation_energy_when_neutral_eV": {"from non-magnetic bcc V, N₂ gas, bcc W and α-S": {"HSE06": 1.85, "r²SCAN+rVV10": 1.34, "rev-vdW-DF2": 1.35}, "on the two limits": "They are lower bounds, since a guest's own compounds with the host's elements may form first, which can raise them by several eV.", "W-rich, with V from non-magnetic bcc V and N from N₂ gas": {"HSE06": 0.47, "r²SCAN+rVV10": 0.07, "rev-vdW-DF2": 0.11}, "S-rich, with V from non-magnetic bcc V and N from N₂ gas": {"HSE06": -0.9, "r²SCAN+rVV10": -1.21, "rev-vdW-DF2": -1.14}}, "energy_to_part_it_into_its_two_neutral_defects_eV": {"HSE06": 0.26, "r²SCAN+rVV10": 0.28, "rev-vdW-DF2": 0.34}, "charge_with_the_Fermi_level_at_mid_gap": {"HSE06": "-1", "screened hybrid": "-1", "r²SCAN+rVV10": "0 or -1", "rev-vdW-DF2": "0 or -1"}, "charges_stable_within_the_gap": {"HSE06": [0, -1, -2], "screened hybrid": [1, 0, -1, -2]}, "charge_transition_levels": [{"transition": "(+1/0)", "from_the_vacuum_eV": {"HSE06": -6.31, "screened hybrid": -6.32}, "above_the_valence_band_eV": {"HSE06": -0.2, "screened hybrid": 0.11}, "below_the_conduction_band_eV": {"HSE06": 2.56, "screened hybrid": 2.81}}, {"transition": "(0/-1)", "from_the_vacuum_eV": {"HSE06": -5.09, "screened hybrid": -5.1, "r²SCAN+rVV10": -5.02, "rev-vdW-DF2": -5.04, "r²SCAN+rVV10 with spin–orbit coupling": -5.01}, "above_the_valence_band_eV": {"HSE06": 1.02, "screened hybrid": 1.34, "r²SCAN+rVV10": 0.93, "rev-vdW-DF2": 0.89, "r²SCAN+rVV10 with spin–orbit coupling": 0.71}, "below_the_conduction_band_eV": {"HSE06": 1.34, "screened hybrid": 1.59, "r²SCAN+rVV10": 1.04, "rev-vdW-DF2": 0.97, "r²SCAN+rVV10 with spin–orbit coupling": 1.0}}, {"transition": "(-1/-2)", "from_the_vacuum_eV": {"HSE06": -3.94, "screened hybrid": -3.95, "r²SCAN+rVV10": -3.93, "rev-vdW-DF2": -3.99, "r²SCAN+rVV10 with spin–orbit coupling": -3.93}, "above_the_valence_band_eV": {"HSE06": 2.18, "screened hybrid": 2.48, "r²SCAN+rVV10": 2.02, "rev-vdW-DF2": 1.94, "r²SCAN+rVV10 with spin–orbit coupling": 1.8}, "below_the_conduction_band_eV": {"HSE06": 0.19, "screened hybrid": 0.45, "r²SCAN+rVV10": -0.05, "rev-vdW-DF2": -0.07, "r²SCAN+rVV10 with spin–orbit coupling": -0.09}}], "agreement_of_the_methods": "HSE06, r²SCAN+rVV10 and rev-vdW-DF2 agree on the sign of the formation energy from the elements, and span 0.51 eV, or 28% of the largest. HSE06, screened hybrid, r²SCAN+rVV10 and rev-vdW-DF2 agree on its charge at mid-gap, though a level lies close to there. From the vacuum, the 2 functionals' (+1/0) levels span 0.01 eV, or 0% of HSE06's gap. From the vacuum, the 4 functionals' (0/-1) levels span 0.08 eV, or 3% of HSE06's gap. From the vacuum, the 4 functionals' (-1/-2) levels span 0.06 eV, or 3% of HSE06's gap.", "states": [{"charge": 1, "method": "HSE06", "net_spin_μB": 1, "structure": "One V lies 0.10 Å sideways from a site of W, with 1 N at 1.84 Å, 5 S at 2.38 (×4) and 2.43 Å and 6 W at 3.02 (×2), 3.18 (×2) and 3.24 (×2) Å. One N lies 0.71 Å inwards and 0.08 Å sideways from a site of S, with 1 V at 1.84 Å and 2 W at 2.01 Å. The two sites are 2.40 Å apart. The V and the N are 1.84 Å apart.", "largest_moments_μB": ["V 0.53", "W 0.14", "W 0.14", "N -0.14", "W 0.08", "W 0.08", "S -0.05"], "Bader_charges_e": ["V +1.56", "N -1.22"], "one_electron_levels_in_the_gap_eV": {"HSE06": ["0.82: up, empty, 36% on S, 36% on W, 19% on N, 9% on V", "2.08: up, empty, 55% on W, 26% on V, 18% on S", "0.35: down, empty, 58% on W, 28% on S, 10% on V", "0.82: down, empty, 41% on W, 37% on S, 12% on V, 10% on N"]}, "charge_correction_eV": 0.74, "nearest_atoms": ["V 0.00 -0.82 -0.04", "N 0.00 0.82 0.79", "W 1.51 1.80 -0.10", "W -1.51 1.80 -0.10", "S -1.56 -1.78 1.49", "S 1.55 -1.78 1.49", "S 1.57 -1.81 -1.54", "S -1.57 -1.81 -1.54", "S 0.00 0.88 -1.77", "S 3.08 0.90 1.51", "S -3.08 0.90 1.51", "S -1.55 3.60 1.50", "S 1.55 3.60 1.50", "W 1.59 -3.64 -0.01", "W -1.59 -3.64 -0.01", "W -3.18 -0.94 -0.02", "W 3.18 -0.94 -0.02"], "next_states_found": [{"higher_by_eV": {"HSE06": 0.32}, "net_spin_μB": 3, "structure": "One V lies 0.13 Å sideways from a site of W, with 1 N at 1.92 Å, 5 S at 2.38 (×4) and 2.40 Å and 6 W at 3.00 (×2), 3.18 (×2) and 3.28 (×2) Å. One N lies 0.63 Å inwards from a site of S, with 1 V at 1.92 Å and 2 W at 2.00 Å. The two sites are 2.40 Å apart. The V and the N are 1.91 Å apart."}]}, {"charge": 0, "method": "HSE06", "net_spin_μB": 0, "structure": "One V lies 0.12 Å sideways from a site of W, with 1 N at 1.85 Å, 5 S at 2.38 (×4) and 2.41 Å and 6 W at 2.98 (×2), 3.18 (×2) and 3.25 (×2) Å. One N lies 0.69 Å inwards and 0.07 Å sideways from a site of S, with 1 V at 1.85 Å and 2 W at 1.99 Å. The two sites are 2.40 Å apart. The V and the N are 1.85 Å apart.", "Bader_charges_e": ["V +1.56", "N -1.24"], "one_electron_levels_in_the_gap_eV": {"HSE06": ["0.88: empty, 39% on W, 37% on S, 14% on N, 10% on V"], "r²SCAN+rVV10 with spin–orbit coupling": ["0.37 (×2): empty"]}, "nearest_atoms": ["V 0.00 -0.82 -0.05", "N 0.00 0.82 0.81", "W 1.51 1.75 -0.10", "W -1.51 1.75 -0.10", "S 1.55 -1.79 1.47", "S -1.55 -1.79 1.47", "S 1.57 -1.83 -1.54", "S -1.57 -1.83 -1.54", "S 0.00 0.86 -1.78", "S 3.09 0.88 1.51", "S -3.09 0.88 1.51", "S -1.55 3.57 1.49", "S 1.55 3.57 1.49", "W 1.59 -3.65 -0.01", "W -1.60 -3.65 -0.01", "W 3.17 -0.94 -0.03", "W -3.17 -0.94 -0.03"], "next_states_found": [{"higher_by_eV": {"HSE06": 0.33}, "net_spin_μB": 2, "structure": "One V lies 0.10 Å sideways from a site of W, with 1 N at 1.91 Å, 5 S at 2.38 (×4) and 2.41 Å and 6 W at 3.02 (×2), 3.17 (×2) and 3.22 (×2) Å. One N lies 0.65 Å inwards and 0.06 Å sideways from a site of S, with 1 V at 1.91 Å and 2 W at 2.01 Å. The two sites are 2.40 Å apart. The V and the N are 1.90 Å apart."}]}, {"charge": -1, "method": "HSE06", "net_spin_μB": 1, "structure": "One V lies 0.11 Å sideways from a site of W, with 1 N at 1.92 Å, 5 S at 2.37 (×4) and 2.39 Å and 6 W at 2.98 (×2), 3.16 (×2) and 3.23 (×2) Å. One N lies 0.64 Å inwards from a site of S, with 1 V at 1.92 Å and 2 W at 1.99 Å. The two sites are 2.40 Å apart. The V and the N are 1.93 Å apart.", "largest_moments_μB": ["V 0.28", "N 0.25", "W 0.07", "W 0.07"], "Bader_charges_e": ["V +1.54", "N -1.25"], "one_electron_levels_in_the_gap_eV": {"HSE06": ["0.41: up, filled, 41% on W, 35% on S, 12% on N, 12% on V", "0.17 (×2): down, filled, 62% on W, 29% on S, 9% on V", "1.25: down, empty, 37% on S, 37% on W, 18% on N, 8% on V"], "r²SCAN+rVV10 with spin–orbit coupling": ["0.31: filled", "0.67: empty"]}, "charge_correction_eV": 0.8, "nearest_atoms": ["V 0.00 -0.84 -0.08", "N 0.00 0.84 0.86", "W 1.49 1.74 -0.10", "W -1.49 1.74 -0.10", "S -1.52 -1.78 1.47", "S 1.52 -1.78 1.47", "S 1.55 -1.83 -1.56", "S -1.55 -1.83 -1.56", "S 0.00 0.86 -1.78", "S 3.08 0.88 1.51", "S -3.08 0.88 1.51", "S -1.55 3.56 1.50", "S 1.55 3.56 1.50", "W 1.58 -3.66 -0.02", "W -1.58 -3.66 -0.02", "W 3.16 -0.94 -0.04", "W -3.16 -0.94 -0.04"]}, {"charge": -2, "method": "HSE06", "net_spin_μB": 0, "structure": "One V lies 0.05 Å along the normal and 0.13 Å sideways from a site of W, with 1 N at 1.95 Å, 5 S at 2.36 (×3) and 2.37 (×2) Å and 6 W at 2.94 (×2), 3.14 (×2) and 3.25 (×2) Å. One N lies 0.59 Å inwards from a site of S, with 1 V at 1.95 Å and 2 W at 1.99 Å. The two sites are 2.40 Å apart. The V and the N are 1.94 Å apart.", "Bader_charges_e": ["V +1.54", "N -1.29"], "one_electron_levels_in_the_gap_eV": {"HSE06": ["0.02: filled, 49% on W, 32% on S, 12% on V, 7% on N", "0.25: filled, 61% on W, 28% on S, 9% on V", "0.29: filled, 59% on W, 30% on S, 10% on V", "0.80: filled, 38% on W, 35% on S, 16% on N, 10% on V"], "r²SCAN+rVV10 with spin–orbit coupling": ["0.24 (×2): filled", "0.63 (×2): filled"]}, "charge_correction_eV": 3.2, "nearest_atoms": ["V 0.00 -0.83 -0.10", "N 0.00 0.83 0.91", "W -1.48 1.71 -0.09", "W 1.48 1.71 -0.09", "S 1.49 -1.79 1.47", "S -1.49 -1.79 1.47", "S 1.53 -1.85 -1.57", "S -1.53 -1.85 -1.57", "S 0.00 0.83 -1.78", "S 3.08 0.87 1.51", "S -3.08 0.87 1.51", "S -1.55 3.53 1.51", "S 1.55 3.53 1.51", "W 1.56 -3.68 -0.02", "W -1.56 -3.68 -0.02", "W 3.14 -0.96 -0.04", "W -3.14 -0.96 -0.04"]}], "run_times": ["r²SCAN+rVV10 single point in our DFT code (48 atoms): 13 s on 4 vCPUs (AMD EPYC).", "r²SCAN+rVV10 rough relaxations of the search, up to eight in turn, in our DFT code, 17 runs (48 atoms): 69 to 1,149 s each on 4 vCPUs (AMD EPYC 9755).", "relaxations with a learned potential, and not DFT (48 atoms): 3 s on one shared H100.", "r²SCAN+rVV10 single point in our DFT code, 5 runs (108 atoms): 25 to 159 s each on 16 vCPUs (AMD EPYC, AMD EPYC 9755).", "r²SCAN+rVV10 relaxation in our DFT code, 8 runs (108 atoms): 89 to 430 s each on 16 vCPUs (AMD EPYC 9755, Intel Xeon 6975P-C).", "HSE06 single point in our DFT code (108 atoms): 15 s on one H200.", "HSE06 relaxation in our DFT code, 7 runs (108 atoms): 15 to 29 s each on one H100.", "HSE06 search for a lower electronic state in our DFT code, 4 runs (108 atoms): 53 to 72 s each on one H100.", "screened hybrid single point in our DFT code (108 atoms): 26 s on one H100.", "screened hybrid single point with a search for a lower electronic state in our DFT code, 4 runs (108 atoms): 45 to 113 s each on one H100.", "rev-vdW-DF2 single point in our DFT code (108 atoms): 22 s on 16 vCPUs (AMD EPYC).", "rev-vdW-DF2 relaxation with a search for a lower electronic state in our DFT code, 4 runs (108 atoms): 113 to 310 s each on 16 vCPUs (AMD EPYC 9755, Intel Xeon 6975P-C).", "r²SCAN+rVV10 search for a lower electronic state in our DFT code, 3 runs (108 atoms): 544 to 620 s each on 16 vCPUs (AMD EPYC 9755).", "r²SCAN+rVV10 spin–orbit single point in our DFT code (108 atoms): 12 s on one H200.", "r²SCAN+rVV10 spin–orbit single point with a search for a lower electronic state in our DFT code, 3 runs (108 atoms): 19 to 37 s each on one H100."]}